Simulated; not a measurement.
{"material": "amorphous SiO₂/largely crystalline HfO₂ with an oxide layer of 50% B and 50% P", "family": "dipole layers between amorphous silica and largely crystalline hafnia", "design": {"dopant": "P", "codopant": "B", "share": 50}, "added_cations_1e14_per_cm2": {"B": 3.63, "P": 3.63}, "method": "Learned potentials made this structure. NEP89 quenched the two films, and PET-MAD relaxed them, and then, with every mass set to 25 u, melted the middle of the stack at 5000 K, held it at 3200 K for 4.5 ps, cooled it to 1400 K in 9 ps and then to 100 K, and relaxed it. r²SCAN at 500 eV (PAW, Γ point, dipole correction) then relaxed it for up to 12 steps, towards 0.12 eV/Å. Atoms tagged 0 stayed where the potentials put them, and those tagged 2 moved as one body. The undoped stacks' and crystalline oxides' values were calculated beforehand in the DFT code, with the same PAW files. A threshold shift is the vacuum step of a blank, which is the same stack with a layer of HfO₂, less this stack's. In trials with P alone, no chain of bonds joined the silica to the hafnia in 3 of 16 cells. The shift of such a cell is that of two separate faces with the oxide between them, and not of a bonded gate stack.", "check_against_measurements": "This method missed its check: for six elements, differences between mean shifts were 0.32 V off, where 0.25 was allowed and predicting no change gives 0.44. That supports a large change's direction, and not its size. The other quantities are unchecked. No measured shift was compared for B. No measured shift was compared for P.", "limits": "There is no silicon channel, gate metal or fixed charge, and the layer was put at the interface by hand. The potentials have no explicit long-range electrostatics. PET-MAD's energies favour large dipoles more than r²SCAN's do, so it probably exaggerates differences between layers. The slab's free faces can set its gap. The melt's height is fixed by an assumed volume for each oxide, which the added thickness mostly repeats.", "note": "This is one small glass. Its step scatters from glass to glass by 0.6 to 1.2 V, depending on the layer, so only the mean of many is a prediction. A state's shares are as the DFT code divides it among the atoms, and another division would give other shares.", "zero_of_the_shifts": "The blank only adds HfO₂ to HfO₂, which should shift nothing, yet its vacuum step lies 0.26 ± 0.05 V from that of the stack with no layer, for an unknown cause. So the zero of these shifts is unsure by about that much, and those from the blank were mostly more negative than the measured ones.", "threshold_shift_of_all_cells_V": {"mean": -0.343, "standard_error": 0.113, "cells": 126, "mean_from_the_stack_with_no_layer": -0.078}, "r2SCAN": {"vacuum_step_hafnia_less_silica_eV": -0.93, "slab_gap_eV": 4.1, "highest_filled_state_shares": {"O": 0.96, "Si": 0.0, "Hf": 0.04, "B": 0.0, "P": 0.0}, "lowest_empty_state_shares": {"O": 0.37, "Si": 0.0, "Hf": 0.61, "B": 0.02, "P": 0.0}, "threshold_shift_V": -1.069, "largest_force_left_eV_per_angstrom": 0.103, "dopants": {"B": {"effective_coordination_number": 2.96, "oxygen_bond_angstrom": 1.37, "share_of_its_oxygens_on_Si": 0.36, "share_of_its_oxygens_on_Hf": 0.36}, "P": {"effective_coordination_number": 3.94, "oxygen_bond_angstrom": 1.534, "share_of_its_oxygens_on_Si": 0.0, "share_of_its_oxygens_on_Hf": 0.88}}, "Si_O_Si_bridges": 45, "oxygens_on_one_Si": 6, "O_O_bonds": 0}, "HSE06_on_that_structure": {"vacuum_step_hafnia_less_silica_eV": -1.011, "slab_gap_eV": 5.219}, "structure_from_the_learned_potentials": {"cell_angstrom": [10.5, 10.5, 30.0], "elements": "O O O O Si O O Si O O O Si O O Si O O Si O O O O O O O O O O Si O Si O Si O O Si O Si O O O O Si O Si O O Si O O Si Si Si O O Si O O O O O Si Si O Si Si O Si Si Si O O O O O O O O O O O Hf Hf O Hf Hf O O O O O O O O O O O O O Hf O Hf O Hf O O O Hf O O O O Hf O O O O O Hf O Hf O Hf Hf Hf Hf Hf Hf Hf Hf O O O Hf Hf O O Hf O O O Hf O Hf O B O O O B O O B P O O O P B O P O O O P O O O", "tags": "101111010100111100110011010010011000100010010101010101110000000101001001112111112221212111222121222222121211122211112212112111112122122222221112111111111111111111111111", "positions_angstrom": [[1.264, 1.786, 10.219], [8.316, 8.392, 5.654], [5.272, 3.698, 11.918], [4.418, 2.182, 18.437], [1.541, 2.36, 11.71], [9.705, 5.422, 12.458], [6.318, 6.711, 5.476], [4.147, 3.589, 10.723], [1.421, 1.264, 5.729], [6.302, 0.575, 10.526], [6.534, 1.057, 6.154], [5.37, 5.598, 6.167], [3.902, 9.955, 10.38], [7.845, 2.887, 12.193], [8.612, 8.829, 13.001], [0.025, 2.739, 12.174], [9.181, 1.003, 5.796], [1.27, 0.757, 9.026], [7.833, 10.143, 12.478], [8.93, 1.14, 10.653], [0.269, 9.429, 5.93], [5.67, 9.144, 5.962], [8.054, 7.522, 12.259], [3.262, 7.501, 9.334], [2.613, 5.385, 7.77], [7.234, 5.288, 11.41], [7.86, 4.992, 8.332], [8.038, 2.604, 7.512], [6.771, 4.095, 12.38], [3.978, 0.631, 5.93], [2.709, 4.539, 6.386], [9.216, 6.311, 10.107], [2.708, 8.844, 10.176], [3.137, 3.019, 6.683], [5.168, 0.045, 8.228], [8.206, 8.943, 8.554], [1.447, 9.695, 9.556], [0.126, 0.5, 6.313], [1.202, 4.577, 5.794], [2.591, 0.856, 8.1], [2.681, 3.496, 11.489], [9.595, 8.329, 7.976], [6.825, 8.054, 6.237], [4.182, 4.928, 9.768], [2.78, 1.459, 6.599], [4.374, 2.153, 9.93], [8.992, 4.563, 5.992], [8.576, 6.182, 11.586], [10.44, 6.802, 6.002], [8.204, 8.62, 14.529], [10.389, 5.257, 6.475], [1.257, 8.513, 12.982], [3.793, 6.082, 8.611], [0.834, 1.242, 14.888], [9.359, 3.637, 10.067], [7.761, 0.043, 10.915], [3.939, 5.173, 5.498], [8.042, 10.459, 7.989], [7.034, 8.044, 7.866], [0.086, 0.824, 7.925], [4.993, 6.322, 7.568], [9.786, 8.22, 6.36], [7.77, 4.099, 6.982], [8.128, 9.156, 10.132], [9.235, 4.966, 9.201], [4.884, 0.587, 9.738], [6.305, 4.276, 6.324], [5.329, 0.082, 6.605], [9.162, 2.612, 11.286], [7.97, 1.132, 6.877], [10.423, 5.112, 8.109], [2.175, 8.388, 11.647], [1.59, 5.367, 18.361], [9.655, 3.689, 20.893], [5.748, 7.008, 24.47], [7.718, 9.232, 19.787], [9.248, 5.375, 18.26], [4.739, 3.452, 20.915], [4.806, 10.388, 20.859], [8.854, 5.77, 14.921], [8.511, 1.757, 22.708], [1.791, 8.754, 24.097], [4.377, 0.005, 22.997], [1.182, 3.69, 14.478], [9.624, 3.507, 22.997], [5.438, 5.254, 20.228], [5.789, 5.252, 22.514], [7.05, 6.591, 20.24], [7.23, 4.13, 19.28], [4.316, 4.952, 18.704], [8.19, 7.003, 24.523], [2.938, 0.005, 24.521], [3.262, 5.255, 22.709], [1.888, 2.763, 19.651], [0.497, 7.007, 24.469], [9.542, 2.128, 18.73], [5.748, 3.504, 24.472], [0.54, 8.753, 22.512], [2.939, 3.504, 24.524], [1.79, 5.254, 24.096], [8.19, 0.004, 24.521], [7.043, 8.754, 24.098], [7.44, 1.596, 20.286], [1.791, 1.752, 24.097], [9.757, 6.974, 20.863], [0.539, 5.255, 22.51], [10.027, 0.091, 20.548], [0.178, 8.661, 20.365], [4.6, 6.957, 20.924], [3.261, 1.756, 22.708], [8.513, 8.754, 22.708], [8.51, 5.256, 22.707], [9.166, 6.762, 16.779], [7.637, 1.664, 17.024], [7.428, 4.591, 16.275], [10.308, 8.353, 15.996], [8.189, 3.506, 24.524], [5.789, 1.747, 22.515], [5.925, 8.508, 20.343], [0.538, 1.746, 22.513], [2.876, 3.715, 18.194], [2.03, 8.615, 19.909], [7.041, 1.753, 24.099], [8.165, 0.409, 18.903], [3.058, 8.746, 18.249], [8.654, 5.384, 20.203], [0.225, 2.112, 20.321], [8.401, 3.475, 17.66], [4.376, 3.506, 23.001], [5.545, 1.675, 20.401], [2.939, 7.004, 24.522], [5.789, 8.752, 22.514], [4.895, 8.348, 18.695], [9.627, 0.006, 22.995], [7.042, 5.254, 24.099], [3.261, 8.755, 22.707], [0.498, 3.507, 24.466], [4.376, 7.007, 22.998], [5.749, 0.006, 24.47], [0.498, 0.005, 24.469], [1.743, 9.743, 13.959], [0.273, 5.451, 14.085], [9.926, 3.054, 16.106], [9.627, 7.005, 22.995], [5.442, 1.354, 16.234], [1.555, 0.589, 13.876], [2.904, 4.935, 16.361], [7.63, 8.018, 16.696], [10.199, 8.915, 12.695], [6.796, 0.907, 16.28], [1.328, 9.806, 17.506], [9.396, 10.262, 17.363], [7.693, 4.937, 14.999], [10.479, 9.214, 17.24], [3.706, 10.499, 17.393], [2.457, 7.34, 16.979], [7.013, 10.185, 15.786], [4.837, 0.947, 17.612], [7.623, 8.954, 15.705], [1.837, 2.58, 16.714], [1.926, 5.911, 16.963], [2.052, 1.265, 12.791], [5.977, 0.386, 18.496], [10.146, 8.099, 18.358], [0.816, 2.666, 15.598], [0.573, 5.901, 16.158], [6.923, 4.563, 13.94], [1.304, 7.053, 13.682]]}, "structure_after_r2SCAN": {"cell_angstrom": [10.5, 10.5, 30.0], "elements": "O O O O Si O O Si O O O Si O O Si O O Si O O O O O O O O O O Si O Si O Si O O Si O Si O O O O Si O Si O O Si O O Si Si Si O O Si O O O O O Si Si O Si Si O Si Si Si O O O O O O O O O O O Hf Hf O Hf Hf O O O O O O O O O O O O O Hf O Hf O Hf O O O Hf O O O O Hf O O O O O Hf O Hf O Hf Hf Hf Hf Hf Hf Hf Hf O O O Hf Hf O O Hf O O O Hf O Hf O B O O O B O O B P O O O P B O P O O O P O O O", "tags": "101111010100111100110011010010011000100010010101010101110000000101001001112111112221212111222121222222121211122211112212112111112122122222221112111111111111111111111111", "positions_angstrom": [[1.267, 1.792, 10.207], [8.316, 8.392, 5.654], [5.3, 3.702, 11.917], [4.384, 1.878, 18.539], [1.554, 2.329, 11.708], [9.758, 5.358, 12.471], [6.318, 6.711, 5.476], [4.17, 3.579, 10.73], [1.421, 1.264, 5.729], [6.311, 0.544, 10.556], [6.534, 1.057, 6.154], [5.37, 5.598, 6.167], [3.914, 9.952, 10.374], [7.859, 2.878, 12.176], [8.743, 8.848, 13.019], [0.038, 2.715, 12.164], [9.181, 1.003, 5.796], [1.27, 0.757, 9.026], [7.898, 10.12, 12.49], [8.938, 1.122, 10.644], [0.269, 9.429, 5.93], [5.67, 9.144, 5.962], [8.177, 7.51, 12.339], [3.273, 7.506, 9.308], [2.613, 5.385, 7.77], [7.254, 5.315, 11.491], [7.86, 4.992, 8.332], [8.038, 2.604, 7.512], [6.795, 4.084, 12.418], [3.978, 0.631, 5.93], [2.709, 4.539, 6.386], [9.229, 6.29, 10.136], [2.727, 8.838, 10.165], [3.137, 3.019, 6.683], [5.168, 0.045, 8.228], [8.206, 8.943, 8.554], [1.46, 9.698, 9.565], [0.126, 0.5, 6.313], [1.202, 4.577, 5.794], [2.591, 0.856, 8.1], [2.709, 3.456, 11.504], [9.595, 8.329, 7.976], [6.825, 8.054, 6.237], [4.18, 4.914, 9.764], [2.78, 1.459, 6.599], [4.406, 2.148, 9.93], [8.992, 4.563, 5.992], [8.63, 6.159, 11.634], [10.44, 6.802, 6.002], [8.494, 8.707, 14.579], [10.389, 5.257, 6.475], [1.329, 8.47, 12.964], [3.793, 6.082, 8.611], [0.868, 1.135, 14.861], [9.358, 3.625, 10.052], [7.779, 0.019, 10.93], [3.939, 5.173, 5.498], [8.042, 10.459, 7.989], [7.034, 8.044, 7.866], [0.086, 0.824, 7.925], [4.993, 6.322, 7.568], [9.786, 8.22, 6.36], [7.77, 4.099, 6.982], [8.121, 9.136, 10.133], [9.235, 4.966, 9.201], [4.904, 0.579, 9.746], [6.305, 4.276, 6.324], [5.329, 0.082, 6.605], [9.173, 2.599, 11.272], [7.97, 1.132, 6.877], [10.423, 5.112, 8.109], [2.238, 8.329, 11.628], [1.619, 5.121, 18.402], [9.694, 3.387, 21.009], [5.8, 6.69, 24.588], [7.719, 8.974, 19.891], [9.305, 5.158, 18.364], [4.777, 3.145, 21.024], [4.83, 10.071, 20.968], [8.944, 5.658, 14.943], [8.562, 1.439, 22.826], [1.842, 8.436, 24.214], [4.429, -0.313, 23.115], [1.201, 3.591, 14.506], [9.676, 3.189, 23.115], [5.496, 4.936, 20.336], [5.841, 4.934, 22.632], [7.108, 6.302, 20.392], [7.293, 3.878, 19.356], [4.366, 4.646, 18.808], [8.242, 6.685, 24.64], [2.99, -0.313, 24.639], [3.314, 4.937, 22.827], [1.887, 2.519, 19.691], [0.549, 6.689, 24.586], [9.562, 1.886, 18.825], [5.8, 3.186, 24.59], [0.592, 8.435, 22.629], [2.99, 3.186, 24.642], [1.842, 4.936, 24.214], [8.241, -0.314, 24.638], [7.094, 8.436, 24.216], [7.452, 1.339, 20.388], [1.843, 1.434, 24.214], [9.824, 6.68, 20.971], [0.591, 4.937, 22.628], [10.072, -0.203, 20.625], [0.26, 8.368, 20.495], [4.647, 6.626, 21.035], [3.313, 1.438, 22.826], [8.564, 8.436, 22.825], [8.562, 4.938, 22.824], [9.27, 6.556, 16.883], [7.659, 1.474, 17.093], [7.58, 4.432, 16.317], [10.462, 8.162, 16.162], [8.241, 3.188, 24.642], [5.84, 1.429, 22.632], [5.974, 8.182, 20.485], [0.59, 1.428, 22.63], [2.908, 3.464, 18.256], [2.11, 8.278, 20.058], [7.093, 1.435, 24.216], [8.18, 0.148, 19.024], [3.116, 8.501, 18.394], [8.722, 5.104, 20.31], [0.254, 1.827, 20.405], [8.464, 3.249, 17.73], [4.428, 3.188, 23.118], [5.557, 1.362, 20.518], [2.99, 6.686, 24.64], [5.841, 8.434, 22.632], [4.938, 8.078, 18.831], [9.679, -0.312, 23.113], [7.093, 4.936, 24.216], [3.313, 8.437, 22.825], [0.55, 3.189, 24.584], [4.428, 6.689, 23.115], [5.8, -0.312, 24.588], [0.549, -0.313, 24.586], [1.847, 9.675, 13.945], [0.33, 5.381, 14.098], [10.0, 2.877, 16.178], [9.679, 6.687, 23.113], [5.461, 1.148, 16.335], [1.6, 0.511, 13.847], [2.999, 4.759, 16.421], [7.751, 7.805, 16.615], [10.307, 8.955, 12.617], [6.821, 0.708, 16.358], [1.337, 9.631, 17.804], [9.409, 10.037, 17.456], [7.783, 4.826, 15.042], [10.525, 9.019, 17.414], [3.772, 10.199, 17.436], [2.512, 7.132, 17.104], [7.036, 9.988, 15.868], [4.861, 0.684, 17.692], [7.773, 8.835, 15.72], [1.929, 2.403, 16.689], [1.999, 5.697, 17.03], [2.052, 1.198, 12.75], [6.008, 0.14, 18.57], [10.143, 7.882, 18.496], [0.872, 2.534, 15.609], [0.656, 5.725, 16.197], [6.975, 4.488, 13.993], [1.313, 7.014, 13.678]]}, "run_times": ["melt and quench of 2 cells with the learned potential PET-MAD, 64 runs (168 atoms): 2,124 to 6,098 s each on 4 vCPUs (AMD EPYC, Intel Xeon).", "r²SCAN relaxation, 128 runs (168 atoms): 118 to 1,279 s each on 16 vCPUs (AMD EPYC, Intel Xeon).", "HSE06 single point, 4 runs (168 atoms): 417 to 1,063 s each on 16 vCPUs (AMD EPYC, Intel Xeon)."]}